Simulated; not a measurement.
{"formula": "Y6SbAs2P3", "space_group": "C2/m", "property": "Mössbauer parameters", "of": {"nucleus": "121Sb"}, "method": {"name": "r²SCAN", "program": "dft", "known_error": "In our tests its isomer shifts missed 16 measured ones by 0.5 mm/s on average, and its quadrupole couplings missed 83 measured ones of various elements, three of them Sb's, by 10% in the median."}, "notes": ["The parameters are for atoms at rest. Velocities are for the γ ray of 37.13 keV. The coupling is eQVzz, for the ground level's tabulated quadrupole moment Q of −543 mb (Stone, IAEA, INDC(NDS)-0833, 2021).", "The isomer shift is against InSb, from the density at the nucleus by a straight line that is fitted to the measured shifts of 16 sites. In our tests that line put InSb itself at +0.47 mm/s, and not at zero. How well it ranks similar crystals hasn't been tested.", "Spin–orbit coupling is left out, which can move the gradients at and beside Sb. In our tests it moved some heavy elements' by next to nothing, and Bi's in Bi₂Se₃ by over half."], "caution": "Some of these results are doubtful; see the notes after them.", "values": {"sites": {"Sb": {"isomer_shift_mm_per_s": 1.34, "quadrupole_coupling_mm_per_s": -0.74, "Vzz_1e21_V_per_m2": 1.69, "asymmetry": 0.36, "Vzz_axis": "along b"}}}, "structure": {"cell": {"a": 17.949, "b": 4.101, "c": 8.253, "beta": 103.42}, "sites": [["Y", "4i", 0.1666, 0, 0.5865], ["Y", "4i", 0.1729, 0, 0.0834], ["Y", "4i", 0.4989, 0, 0.266], ["Sb", "2a", 0, 0, 0], ["As", "4i", 0.333, 0, 0.6656], ["P", "2c", 0, 0, 0.5], ["P", "4i", 0.3338, 0, 0.1681]], "relaxed_in": "r²SCAN", "starting_structure": "a calculated one from the Alexandria database"}, "ground_state": {"method": "r²SCAN", "program": "dft", "energy_above_hull_meV_per_atom": 28, "magnetic_order": "none"}, "notes_on_the_results": {"notes": ["At Sb, a coarser mesh of k-points changes the quadrupole coupling by 0.11 mm/s.", "By Löwdin's projections, Sb's valence shell holds 1.50 s and 3.96 p electrons, of which the p orbital along the axis of Vzz holds 1.30 electrons, and the two across it 1.33 each on average. These counts move charge from anions to cations, so they compare only between sites with like neighbours, and to about 0.03 electron. In our tests an imbalance of under 0.2 electron followed the gradient poorly. In a few test crystals an s electron was worth about −19 mm/s of shift, and a p electron +1."]}, "run_times": {"this_property": ["r²SCAN single point with electric field gradients, 2 runs (12 atoms): 11 s (288 k-points) and 25 s (756 k-points) on 16 vCPUs (AMD EPYC).", "r²SCAN single point (12 atoms, 288 k-points): 12 s on 16 vCPUs (AMD EPYC).", "Together these used 13 vCPU-minutes."]}}